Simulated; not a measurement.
{"formula": "Sr4Au", "space_group": "Pm-3m", "property": "plasma frequency and Fermi velocity", "method": {"name": "r²SCAN", "program": "The DFT code and BoltzTraP2 26.3.1", "known_error": "In our tests on 28 metals, its plasma frequencies missed the measured ones by 13% in the median and were mostly too high, most of all in the magnets Fe and FeSn, at 1.7 and 2.6 times the measured."}, "notes": ["BoltzTraP2 interpolated the bands from 231 irreducible k-points. The sums over the Fermi surface are at 300 K, without spin–orbit coupling. The plasma frequency is Drude's, unscreened. All electrons are taken to have one mean free path λ, which isn't calculated. Correlations that make electrons heavier are left out."], "structure": {"cell": {"a": 6.208}, "sites": [["Sr", "1a", 0, 0, 0], ["Sr", "3c", 0, 0.5, 0.5], ["Au", "1b", 0.5, 0.5, 0.5]], "relaxed_in": "r²SCAN", "starting_structure": "a calculated one from the Alexandria database"}, "values": {"plasma_frequency_eV": 2.89, "rms_fermi_velocity_1e5_m_per_s": 4.6, "resistivity_times_mean_free_path_1e-16_ohm_m2": 30.5}, "ground_state": {"method": "r²SCAN", "program": "dft", "energy_above_hull_meV_per_atom": 8, "magnetic_order": "none"}, "notes_on_the_results": {"notes": ["On their own k-mesh, these sums have 0.72 states per eV and atom at the Fermi level."]}, "run_times": {"this_property": ["r²SCAN single point with band energies, 3 runs (5 atoms, 256 k-points): from 11 s (bands at 28 k-points) to 15 s (bands at 44 k-points) on 4 vCPUs (AMD EPYC), summing to 38 s.", "r²SCAN single point with band energies, 4 runs (5 atoms, 256 k-points): from 7 s (bands at 231 k-points) to 14 s (bands at 320 k-points) on 16 vCPUs (AMD EPYC), summing to 39 s.", "BoltzTraP2, band interpolation and Boltzmann transport, 4 runs (5 atoms, 6 bands): from 2 s (44 irreducible k-points) to 6 s (231 irreducible k-points) on 4 vCPUs (AMD EPYC), summing to 16 s.", "Together these used 14 vCPU-minutes."]}}